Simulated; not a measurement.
{"formula": "GaSe", "space_group": "R3m", "property": "point defect", "of": {"defect": "Se vacancy", "site": ["Se", "3a", 0, 0, 0.4823]}, "method": {"name": "DD-RSH-CAM supercell at one k-point, with the atoms relaxed from where r²SCAN+rVV10 left them after a search in PBEsol, and corrected for its size, with r²SCAN+rVV10's changes of energy in a larger supercell of 128 atoms", "program": "VASP 6.6.1, with our DFT code for the band gap and the permittivities, and pydefect 0.10.1 for the correction", "known_error": "Seven anion vacancies' levels were 0.2 eV from measured ones on average; those tests had no larger supercell and no relaxation in the hybrid."}, "notes": ["Only the nearest neighbours are listed, so longer bonds may be left out. An element's sites are numbered in the order in which the structure lists them.", "The remaining notes are on the crystal's structure and ground state.", "The gap in r²SCAN+rVV10 is typically 20 to 30% too narrow, by our tests."], "structure": {"cell": {"a": 3.755, "c": 24.09}, "sites": [["Ga", "3a", 0, 0, 0], ["Ga", "3a", 0, 0, 0.1009], ["Se", "3a", 0, 0, 0.2853], ["Se", "3a", 0, 0, 0.4823]], "relaxed_in": "r²SCAN+rVV10", "starting_structure": "a calculated one from the Materials Project"}, "values": {"host_band_gap_eV": 2.15, "stable_charges": [0, -1, -2], "further_charges_may_be_stable": true, "transition_levels": [{"charges": "0/-1", "above_valence_band_eV": 1.44, "below_conduction_band_eV": 0.71}, {"charges": "-1/-2", "above_valence_band_eV": 1.71, "below_conduction_band_eV": 0.43}], "capture_of_a_carrier": {"charge_before": -1, "captures": "hole", "zero_phonon_line_eV": 1.44, "relaxation_energy_eV": 0.46, "mean_phonon_energy_meV": 19, "huang_rhys_factor": 24.2, "classical_barrier_to_nonradiative_capture_eV": 0.52, "emission_peak_if_radiative_eV": 0.98, "emission_width_at_300_K_eV": 0.37}}, "ground_state": {"method": "r²SCAN+rVV10", "program": "our DFT code", "energy_above_hull_meV_per_atom": 0, "magnetic_order": "none"}, "notes_on_the_results": {"notes": ["Charges from +2 to −4 were calculated, in a supercell of 48 atoms whose images lie 11.2 Å apart. There, at one mean-value k-point, away from Γ, VASP relaxed 42 defect structures with PBEsol, and then, with r²SCAN+rVV10, the best at each charge that the defect held. A relaxation stops, often at its first step in the second functional, once it is predicted to gain under 4 meV more in the first or 8 meV in the second, and that gain is counted. One that runs out of steps may have up to 50 meV left. The size correction (after Kumagai and Oba) uses a static permittivity of 6.1 to 10.4 by axis. Each of two sites of Se had its own search through the charges. The numbers here are for the site Se2, on which the defect costs least in r²SCAN+rVV10, to within 0.1 eV, in mid-gap.", "VASP then relaxed the perfect cell and five of the defect's structures in DD-RSH-CAM, on the same lattice but without dispersion forces. The perfect cell's atoms moved by up to 0.02 Å, which gained 0.07 eV, and the defect's structures were given the same moves beforehand. The valence-band top is the perfect cell's highest level, moved by r²SCAN's step from its k-point to the true top. The gap of 2.15 eV is DD-RSH-CAM's by our DFT code on r²SCAN's structure, less the 0.02 eV by which relaxing narrowed it at the cell's k-point. DD-RSH-CAM's share of exact exchange falls from 100% at short range to 15% at long range, which is the inverse of the crystal's electronic permittivity, and is half way between at 0.4 Å.", "With r²SCAN+rVV10, VASP also relaxed the states that are stable or nearly so in a larger supercell, of 128 atoms whose images lie 15.0 Å apart, and corrected them likewise. That changed their energies by −0.04 eV at 0, +0.04 eV at −1 and +0.22 eV at −2. DD-RSH-CAM wasn't run in that cell, and its energies at those charges are given the same changes. A still larger cell might move a level by up to as much again, either way.", "Not every state passed its checks in the larger supercell: at a charge of −3, a carrier that was held in the first cell didn't stay localised there. So that cell gives no settled energy at a charge of −3. Any figure for that charge is only rough, and takes its change from the nearest states that passed, as +0.22 eV at −3.", "As the Fermi level rises through the gap, the defect's charge goes from 0 to −1, then −2. (0/−1) lies 1.44 eV above the valence-band top and 0.71 eV below the conduction-band bottom. (−1/−2) lies 1.71 eV above the valence-band top and 0.43 eV below the conduction-band bottom. No positive state was found to be stable in the gap.", "Counting from the valence-band top, the study from r²SCAN+rVV10's energies, in HSE06's gap of 1.8 eV, has (0/−1) at 1.06 eV; (−1/−2) at 1.35 eV. That puts (0/−1) 0.78 eV and (−1/−2) 0.49 eV below HSE06's conduction-band bottom.", "At a charge of 0, its 3 nearest Ga (at first 2.45 Å away) move about 0.25 Å inwards. At a charge of −1, with one unpaired electron and 49% of the atoms' spin on three Ga, its 3 nearest Ga (at first 2.45 Å away) move by 0.2 to 0.6 Å inwards. At a charge of −2, one Ga atom nearby moves 1.1 Å towards the site, and then has 3 Ga at 2.51 to 2.56 Å and 2 Se at 2.80 to 3.03 Å.", "The defect's own relaxation in DD-RSH-CAM gained 0.01 eV at 0, 0.01 eV at −1, 0.02 eV at −2, 0.03 eV at −3 and 0.02 eV at −4.", "At a charge of −1 the defect can capture a hole from the valence-band top, which frees 1.44 eV. The atoms then move, by 6.0 amu^½ Å in mass-weighted distance, and give 0.46 eV to phonons, so the emission peaks at 0.98 eV. Of that relaxation, 0.05 eV is the correction for the cell's size, mostly for the ions' polarisation beyond it. The motion and its forces are only those within the cell. By the forces that set off that motion, the phonons' mean energy is 19 meV, and so the Huang–Rhys factor is 24. That makes the band 0.22 eV wide at half its height in the cold, and 0.37 eV at 300 K. The two states' parabolas cross 0.52 eV up, which is the classical barrier to capture without light. Any error in DD-RSH-CAM's gap passes into these energies. Stiff modes rule the phonons' mean energy, so the Huang–Rhys factor is a lower bound. This hybrid's light wasn't checked against measurement.", "The levels on the other site are only for information, and are from r²SCAN+rVV10's energies in the first supercell, counted from HSE06's valence-band top. On Se1 it costs as much in mid-gap, and has (0/−1) at 0.97 eV; (−1/−2) at 1.16 eV."]}, "run_times": {"this_property": ["Our DFT code, r²SCAN DFPT permittivity and Born charges with their ground state (4 atoms, 256 k-points, 864-point k-mesh for the density and further k-points of its own for the field's response): 65 s on 4 vCPUs (AMD EPYC 9R14).", "Our DFT code, RPA@r²SCAN dielectric matrix at one q-point with its ground state (4 atoms, 4 k-points, 880 empty bands, 150 eV screening cutoff): 8 s on 4 vCPUs (AMD EPYC).", "Our DFT code, DD-RSH-CAM single point (4 atoms, 196 k-points): 30 s on 16 vCPUs (AMD EPYC).", "Our DFT code, DD-RSH-CAM's screened stand-in single point with band energies (4 atoms, 196 k-points, bands at 3 k-points): 50 s on 16 vCPUs (AMD EPYC).", "Our DFT code, r²SCAN single point, 2 runs (4 atoms): 5 s (100 k-points) and 12 s (400 k-points) on 4 vCPUs.", "Our DFT code, r²SCAN single point with band energies, 4 runs (4 atoms): from 7 s (100 k-points, bands at 25 k-points) to 11 s (100 k-points, bands at 80 k-points) on 4 vCPUs, summing to 36 s.", "Our DFT code, HSE06 single point with band energies (4 atoms, 196 k-points, bands at 2 k-points): 23 s on 16 vCPUs (AMD EPYC).", "Our DFT code, r²SCAN DFPT Γ-point phonons, permittivity and Born charges with their ground state (4 atoms, 256 k-points, 864-point k-mesh for the density and further k-points of its own for the field's response): 31 s on 16 vCPUs (AMD EPYC).", "pydefect, finite-size charge corrections, 50 runs: 2 to 3 s each on 4 vCPUs, summing to 1.9 min.", "Its runs, timed or not, include those on the perfect crystal, and the semilocal search for the defect's structures."]}}